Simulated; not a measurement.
{"fragment": "CH3CHI", "formula": "C2H4I", "covered_by": "(EtCp)*, 3 in the cell, or 1.9 a nm²", "abbreviations": {"EtCp": "ethylcyclopentadienyl, C7H9"}, "face": "Ru(0001)", "about": "Part of a network of reactions for the thermal atomic layer deposition of Ru on itself. The slab was cut from the crystal at rev-vdW-DF2's lattice (a = 2.711, c = 4.276 Å), and is 6.4 Å thick, with its lowest 50% of atoms held. In rev-vdW-DF2's tests of this slab with Cl, CO and an adatom, a finer k-mesh than the energies' moved an energy of adsorption by up to 0.01 eV (0.5%), a wider cell (where the site was the same) by 0.01 eV (0.6%), and more held layers by 0.07 eV (3.3%), where the percentages are of those energies' mean size.", "method": "Plane-wave PAW DFT in our DFT code. rev-vdW-DF2 made the structures and vibrations, from starts that learned potentials proposed, and r²SCAN+rVV10, optB88-vdW and RPBE are single points on those structures. optB88-vdW is close kin to rev-vdW-DF2, so their agreement shows little. RPBE has no dispersion, so it binds large fragments too weakly, to the slab and to each other. A star marks what is adsorbed. Energies are electronic, with no zero-point energy unless they say so. PET-MAD ran with D3 dispersion. The slab is Ru100, with its lowest 50 atoms held, in a cell of 1.59 nm² by 25 Å, with a dipole correction. Its k-mesh is 2×2 shifted for structures and 3×3 shifted for energies, which are extrapolated from a Gaussian smearing of 0.2 eV. Each energy had a search for lower electronic states. rev-vdW-DF2's also tested for a magnet, and the other methods have spin only where it found one. In a bond or a structure the slab's atoms are marked (s) and the layer's (l), and z is from the slab's highest atom under the layer alone. Atoms count as bonded within 1.22 times the sum of their covalent radii plus 0.1 Å, and hollows of different stacking aren't told apart. Wavenumbers are with the slab held still, so by the reduced mass the stretch of a bond to one of its atoms is too low, by up to about half where that atom is much the lighter. The layer is held still too, so the stretch of a heavy atom's bond to one of its light atoms can be several times too low. The layer's copies are spectators, and whatever the equation names is added to them. Every structure has that same count, which stay whole on the slab but are arranged anew, and its energy is taken against the layer alone, as its own search arranged it, which needn't be the lowest way. What is added can squeeze the spectators into the rest of a small cell, which can cost more than on a wide face at this coverage. Only a metal atom that is added, bare or in a complex, may bond to spectators, and not if one of its ligands is their like. Any other bond to one counts as another species, and so as another step. Whether such a layer would form, or last at a process's temperature, isn't tested here.", "the_layer_alone_in_rev-vdW-DF2": {"copies_by_their_bonds": {"C to 1 Ru (×4); C to 2 Ru": 2, "C to 1 Ru (×5)": 1}}, "known_errors": ["Against 9 binding energies of H, O and small molecules on Ru, Rh and Ir, derived from measurements, the mean absolute error was 0.33 eV (29% of the mean size) in rev-vdW-DF2, 0.49 (43%) in r²SCAN+rVV10, 0.33 (29%) in optB88-vdW and 0.29 (25%) in RPBE. In rev-vdW-DF2, all of them were too strong. RPBE's error is mostly that of NH₃ and two alkanes, which it binds too weakly or not at all. In rev-vdW-DF2, 7 differences between them of over 0.2 eV (0.61 on average) were 25% off, and 100% had the right sign. So rev-vdW-DF2 missed our pass mark (0.2 eV and 25%, with differences under 50% off and 85% right in sign). Trends between faces are barely tested. No measured case had a halogen, a precursor or a large ligand, or was on Mo or a compound.", "That check is of clean faces. Among spectators only two values were checked, water's binding among O on Ru and CO's barrier to burning among O on Rh (with 0.44 of a layer, against the measured 0.5), and the mean absolute error was 0.18 eV (20% of the mean size) in rev-vdW-DF2, 0.33 (37%) in r²SCAN+rVV10, 0.18 (21%) in optB88-vdW and 0.27 (30%) in RPBE. These are too few for a pass.", "A lower arrangement may exist. A fragment that is no step's reactant has seldom had such a start.", "Of 161 random states and tops on covered faces, a search twice as long from another seed found one lower by over 0.1 eV for 29 (18%), by 1.12 eV at most, and only a higher one for 25. It found one for 1 of the 2 that had none.", "In 14 random cases with no spin in the narrower cells, VASP's r²SCAN+rVV10 gave the saddles' heights over their two ends within 0.008 eV of this program's on average (1.0% of their mean size), and 0.04 eV at worst."], "search": "The learned potential PET-MAD relaxed 73 starts, and then 32 changes to the lowest. Some were set aside, as it broke up (32 starts); a spectator broke up (3 starts); it bonded to a spectator (2 starts). Another learned potential relaxed the lowest again. DFT relaxed 4 of the proposed structures.", "reaction": "2 CH4(g) + HI(g) → CH3CHI* + 2.5 H2(g)", "its_energy_eV": {"covered": {"rev-vdW-DF2": 2.08, "r²SCAN+rVV10": 2.2, "optB88-vdW": 2.02, "RPBE": 3.64, "range": "1.62 eV, 65% of their mean size (0.18 eV without RPBE)", "signs": "agree"}, "clean": {"rev-vdW-DF2": 1.88, "r²SCAN+rVV10": 1.93, "optB88-vdW": 2.0, "RPBE": 3.33}}, "rise_from_the_clean_face_eV": {"rev-vdW-DF2": 0.2, "r²SCAN+rVV10": 0.27, "optB88-vdW": 0.02, "RPBE": 0.31, "range": "0.29 eV, 145% of their mean size (0.25 eV without RPBE)", "signs": "too near zero to tell"}, "in_rev-vdW-DF2": {"bonded": "H to 1 Ru; I to 3 Ru", "bonded_on_the_clean_face": "C to 1 Ru; H to 1 Ru (×2); I to 3 Ru", "bonds_to_the_slab_Å": {"H2–Ru(s)": [1.97], "I7–Ru(s)": [2.76, 2.85, 3.01]}, "own_bonds_Å": {"C1–H2": 1.22, "C1–H3": 1.1, "C1–H4": 1.1, "C1–C5": 1.44, "C5–H6": 1.1, "C5–I7": 2.17}, "bader_charge_e": -0.15, "bader_charges_e": {"C1": -0.01, "H2": -0.04, "H3": 0.02, "H4": 0.01, "C5": -0.3, "H6": 0.02, "I7": 0.14}, "work_function_eV": {"the_layer_alone": 3.76, "with_it": 3.86}, "wavenumbers_cm-1": "31 43 70 96 159 171 270 388 447 612 843 925 1067 1146 1169 1266 1388 1757 2925 2980 2997", "to_the_nearest_spectators_Å": ["H3–H(l) 2.24", "I7–H(l) 3.43", "I7–H(l) 3.50"], "structure_Å": "C1 0.00 0.00 2.98; H2 0.01 0.43 1.83; H3 0.67 0.70 3.51; H4 0.48 -0.98 2.85; C5 -1.32 -0.03 3.54; H6 -1.82 0.94 3.73; I7 -2.67 -1.18 2.28; Ru(s) -0.12 0.37 -0.13; Ru(s) -4.25 -2.00 -0.15; Ru(s) -1.52 -1.98 -0.09; Ru(s) -2.88 0.39 -0.09; H(l) 2.08 2.12 2.50; H(l) -6.04 -0.57 2.41; H(l) -0.85 -4.17 2.21"}, "notes": ["Some of the clean face's values are from a cell of another width."], "doubts": ["Some of these results are doubtful; see the notes after them."], "notes_on_the_results": {"doubts": ["In rev-vdW-DF2 1 of 3 starts of CH3CHI* on the clean face didn't stay as they were. The lowest of those became CH3CH* + I*, 3.35 eV below the given state, which may be short-lived."]}, "run_times": ["a search for a fragment's layers with the learned potential PET-MAD (244 atoms): 4,527 s on 16 vCPUs (AMD EPYC).", "anneals by molecular dynamics, and relaxations with a learned potential, and not DFT (148 atoms): 138 s on one shared H100.", "relaxations with a learned potential, and not DFT, 2 runs (148 to 155 atoms): 2 to 3 s each on one shared H100.", "rev-vdW-DF2 relaxation of a slab in our DFT code, 8 runs (148 to 155 atoms): 525 to 1,292 s each on 16 vCPUs (AMD EPYC, Intel Xeon).", "rev-vdW-DF2 single point on a slab in our DFT code, with a search for lower electronic states, 5 runs (148 to 155 atoms): 71 to 2,626 s each on 16 vCPUs (AMD EPYC, Intel Xeon).", "a search for a fragment's poses with the learned potential PET-MAD (107 atoms): 808 s on 16 vCPUs (AMD EPYC).", "a search for a fragment's poses among spectators with the learned potential PET-MAD (155 atoms): 867 s on 16 vCPUs (AMD EPYC).", "r²SCAN+rVV10 single point on a slab in our DFT code, with a search for lower electronic states, 2 runs (148 to 155 atoms): 371 to 1,036 s each on 16 vCPUs (AMD EPYC, Intel Xeon).", "optB88-vdW single point on a slab in our DFT code, with a search for lower electronic states, 2 runs (148 to 155 atoms): 150 to 160 s each on 16 vCPUs (AMD EPYC).", "RPBE single point on a slab in our DFT code, with a search for lower electronic states, 2 runs (148 to 155 atoms): 79 to 97 s each on 16 vCPUs (AMD EPYC).", "rev-vdW-DF2 force constants of an adsorbate by finite differences in our DFT code, 2 runs (155 atoms): 741 to 895 s each on 16 vCPUs (AMD EPYC)."]}